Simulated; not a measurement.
{"formula": "V2(PO4)3", "space_group": "P2_1/c", "property": "band gap and magnetic moments under pressure", "method": {"name": "r²SCAN+U (U = 1 eV on V), from cells of slightly less and more volume with the shape and atoms relaxed, at 0 K", "program": "dft", "known_error": "In our tests of r²SCAN on nine mostly stiff crystals without moments, the gap's dE/d ln V was on average 1.0 eV from the measured one and its dE/dP 7 meV per GPa, though a soft crystal's error per GPa can be many times that, and those tests say nothing of a magnet's slopes."}, "notes": ["The remaining notes are on the crystal's structure and ground state.", "r²SCAN+U can choose the wrong magnetic order, or give one to a crystal that really has none.", "A U can give moments to a compound with one d electron that really has none, as it does the metal SrVO₃, and VO₂, whose ions really pair."], "caution": "Some of these results are doubtful; see the notes after them.", "values": {"gap_slope_with_pressure_meV_per_GPa": null, "gap_slope_with_log_volume_eV": null, "least_direct_gap_slope_with_log_volume_eV": null, "log_moment_slope_with_log_volume": 0.46, "hydrostatic_bulk_modulus_GPa": 61.0}, "structure": {"cell": {"a": 8.287, "b": 8.469, "c": 14.202, "beta": 125}, "sites": [["V", "4e", 0.1286, 0.0311, 0.379], ["V", "4e", 0.3704, 0.0296, 0.1162], ["P", "4e", 0.0298, 0.6174, 0.6414], ["P", "4e", 0.2501, 0.1189, 0.6438], ["P", "4e", 0.4618, 0.7486, 0.9926], ["O", "4e", 0.0198, 0.7151, 0.1804], ["O", "4e", 0.0977, 0.5059, 0.7447], ["O", "4e", 0.0959, 0.0824, 0.6691], ["O", "4e", 0.1768, 0.0684, 0.9552], ["O", "4e", 0.1611, 0.0757, 0.5188], ["O", "4e", 0.1786, 0.61, 0.6123], ["O", "4e", 0.2714, 0.6546, 0.9428], ["O", "4e", 0.2846, 0.2014, 0.1592], ["O", "4e", 0.361, 0.1377, 0.4339], ["O", "4e", 0.4364, 0.0252, 0.7237], ["O", "4e", 0.4728, 0.6307, 0.5764], ["O", "4e", 0.4598, 0.6796, 0.394]], "relaxed_in": "r²SCAN+U (U = 1 eV on V)", "starting_structure": "a calculated one from the Materials Project"}, "ground_state": {"method": "r²SCAN+U", "program": "dft", "energy_above_hull_meV_per_atom": 27, "band_gap_eV": 0.67, "magnetic_order": "ferromagnetic", "kind_of_order_is_decided_in_this_method": false}, "notes_on_the_results": {"notes": ["With 2% less and more volume (steps of 0.02 in ln V), and the shape and atoms relaxed, in the same magnetic order, the pressure changes by +1.25 and −1.19 GPa, which is a bulk modulus of 61.0 GPa. Each 1% of volume changes a by 0.43%, b by 0.12% and c by 0.49%, and the angles too.", "The r²SCAN+U gap changes by +23 meV when squeezed and by −15 meV when stretched. Those make no single slope. The squeezed side alone gives a dE/d ln V of −1.14 eV and the stretched side −0.74, and neither counts as a result.", "The least direct gap changes by +23 meV when squeezed and by −15 meV when stretched. Those make no single slope. The squeezed side alone gives a dE/d ln V of −1.14 eV and the stretched side −0.74, and neither counts as a result.", "The integral of the spin density's size, which is 0.08 μB per atom, changes by −0.75% when squeezed and by +1.08% when stretched, so d ln m/d ln V is 0.46. The net moment doesn't change.", "The remaining notes are on the crystal's structure and ground state.", "The magnetic order is undecided, since the lowest states are too close to rank with confidence.", "The gap depends on the order: in r²SCAN+U and on the same k-points, another state, with opposed spins and no net moment, has a gap that is 0.10 eV wider."]}, "run_times": {"this_property": ["r²SCAN+U relaxation in a fixed cell, 7 runs (68 atoms, 60 k-points, spin-polarised): from 2.7 min (3 steps) to 7.7 min (9 steps) on 16 vCPUs (AMD EPYC), summing to 41 min.", "r²SCAN+U single point with band energies, 3 runs (68 atoms, 60 k-points, spin-polarised): from 82 s (bands at 21 k-points) to 1.8 min (bands at 22 k-points) on 16 vCPUs (AMD EPYC), summing to 4.8 min.", "Together these used 12 vCPU-hours."]}}